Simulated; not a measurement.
{"formula": "RbCaBr3", "space_group": "Pnma", "property": "surface energy and band edges", "of": {"face": "(0 1 0)", "termination": "half a plane of RbBr, with Br at 2.31 Å beneath it as cut"}, "method": {"name": "r²SCAN+rVV10 on a slab, with HSE06 for the band edges that are marked so", "program": "dft", "known_error": "In our tests on ten faces, ionisation energies were on average 0.4 eV off in HSE06 and 0.8 in r²SCAN, and up to 1.1 and 1.7 too low (MgO), and seven faces' affinities 0.3 and 0.4 eV off on average, and up to 0.9 and 1.2; the surface energy is untested."}, "notes": ["The band edges are the crystal's own, and leave out the face's states in the gap.", "The cut leaves half of one plane on each side, and a face that ends in a whole plane can have very different values.", "The cut breaks 13.0 Rb–Br (3.42 to 3.79 Å) and 3.3 Ca–Br (2.86 Å) bonds per nm², for the two new faces together.", "The slab is bare and stoichiometric. A learned potential (PET-OMat) chose its cut and starting positions, from which r²SCAN+rVV10 relaxed it, with its middle held. A reconstruction may have been missed.", "The remaining notes are on the crystal's structure and ground state.", "The gap of a halide in r²SCAN+rVV10 is typically 25 to 35% too narrow, by our tests."], "caution": "Some of these results are doubtful; see the notes after them.", "values": {"surface_energy_J_per_m2": 0.41, "ionisation_energy_eV": 6.65, "electron_affinity_eV": 1.27, "ionisation_energy_hse06_eV": 7.13, "electron_affinity_hse06_eV": 1.17, "gap_at_face_eV": 4.59, "filled_surface_states_above_valence_top_eV": 0.63, "empty_surface_states_below_conduction_bottom_eV": 0.17, "tensile_surface_stress_averaged_over_directions_N_per_m": 0.1, "outer_atoms_move_out_from_slab_middle_A": {"Rb": -0.23, "Br": 0.09}}, "structure": {"cell": {"a": 8.028, "b": 11.119, "c": 7.648}, "sites": [["Rb", "4c", 0.0708, 0.25, 0.477], ["Ca", "4a", 0, 0, 0], ["Br", "4c", 0.4865, 0.25, 0.5843], ["Br", "8d", 0.1984, 0.5424, 0.6938]], "relaxed_in": "r²SCAN+rVV10", "starting_structure": "a calculated one from the Materials Cloud three-dimensional crystals database, as copied in the data set Massive Atomic Diversity", "slab": {"atoms": 40, "thickness_A": 22.2, "surface_cell": {"a": 7.65, "b": 8.03, "gamma": 90.0}}}, "ground_state": {"method": "r²SCAN+rVV10", "program": "dft", "energy_above_hull_meV_per_atom": 6, "magnetic_order": "none"}, "notes_on_the_results": {"notes": ["The lowest of the face's empty states lies only 1.44 eV under the vacuum level, and so may reach well outside the face.", "Another cut of this face gives 0.3 J/m², as the mean of its two sides.", "The remaining notes are on the crystal's structure and ground state.", "The crystal lies 6 meV per atom above another structure of this formula, one built by analogy with a form of KCaBr₃, in space group Cmcm."]}, "run_times": {"this_property": ["The learned potential PET-OMat, first guess at the structure, which DFT may not use (20 atoms): 9 s on 4 vCPUs (Intel Xeon).", "The learned potential PET-OMat, screening and relaxations of candidate slabs, 3 runs (at most 128 atoms): from 49 s (1 face) to 7.9 min (13 faces) on 16 vCPUs (AMD EPYC), summing to 9.7 min.", "r²SCAN+rVV10 single point, 10 runs (cell with vacuum): from 9 s (20 atoms, 9 k-points) to 31 s (60 atoms, 6 k-points) on 16 vCPUs (AMD EPYC), summing to 3.3 min.", "r²SCAN+rVV10 single point, 6 runs (20 atoms): from 13 s (3×3×3 k-mesh) to 24 s (9 k-points, cell with vacuum) on 4 vCPUs (AMD EPYC), summing to 1.9 min.", "r²SCAN+rVV10 relaxation in a fixed cell, 8 runs (cell with vacuum): from 15 s (20 atoms, 6 k-points, 5 steps) to 57 s (60 atoms, 6 k-points, 5 steps) on 16 vCPUs (AMD EPYC), summing to 5.0 min.", "r²SCAN+rVV10 single point with band energies, 4 runs (cell with vacuum): from 63 s (40 atoms, 9 k-points, bands at 16 k-points) to 2.0 min (60 atoms, 6 k-points, bands at 14 k-points) on 16 vCPUs (AMD EPYC), summing to 6.0 min.", "r²SCAN+rVV10 single point with band energies, 2 runs (20 atoms, bands at 1 k-point): 12 s (8 k-points) and 13 s (18 k-points) on 4 vCPUs (AMD EPYC).", "HSE06 single point with band energies (20 atoms, 8 k-points, bands at 1 k-point): 15 s on 16 vCPUs (AMD EPYC).", "HSE06 single point, 4 runs (4 k-points, cell with vacuum): from 23 s (20 atoms) to 72 s (40 atoms) on 16 vCPUs (AMD EPYC), summing to 3.2 min.", "Together these used 7.5 vCPU-hours.", "These runs were for 4 cuts of its faces together."]}}